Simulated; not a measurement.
{"formula": "GeSb4S7", "space_group": "P-3m1", "property": "phonon spectrum", "method": {"name": "harmonic phonons by finite displacements in r²SCAN+rVV10", "program": "Our DFT code for the forces and phonopy 4.13 for the interpolation, with our own scripts for the force constants and sums", "known_error": "In our tests of r²SCAN, 11 of 136 crystals with a measured structure had an imaginary mode, and in 7 crystals whose lowest mode was at 20i to 73i cm⁻¹, VASP's lay within 9 cm⁻¹ of it."}, "notes": ["The force constants are from frozen waves at 8 distinct wavevectors, on a superlattice that is at least 13 Å across.", "The LO–TO splitting is from Born charges and ε∞ found by perturbation theory in our DFT code with r²SCAN.", "The zone's boundary is listed only where a wave doubles the cell.", "The dispersion's lines are in the reciprocal axes of the conventional cell, and run from Γ up to the wave that doubles the primitive cell. A point with * is interpolated, which is least sure for the lowest branches, and can make a real mode imaginary. At ζ = 0 the longitudinal modes have their shift for that direction.", "A negative frequency is an imaginary one.", "The values leave out spin–orbit coupling.", "The remaining notes are on the crystal's structure and ground state.", "Without spin–orbit coupling, a narrow gap in r²SCAN+rVV10 of a compound of Sb, Te, Hg or Tl can be too wide as well as too narrow."], "caution": "Some of these results are doubtful; see the notes after them.", "structure": {"cell": {"a": 3.877, "c": 21.718}, "sites": [["Ge", "1a", 0, 0, 0], ["Sb", "2d", "1/3", "2/3", 0.1544], ["Sb", "2d", "1/3", "2/3", 0.4164], ["S", "1b", 0, 0, 0.5], ["S", "2c", 0, 0, 0.22], ["S", "2d", "1/3", "2/3", 0.6496], ["S", "2d", "1/3", "2/3", 0.9299]], "relaxed_in": "r²SCAN+rVV10", "starting_structure": "a calculated one from the Open Quantum Materials Database"}, "values": {"has_imaginary_modes": true, "most_imaginary_frequency_cm-1": -90, "most_imaginary_at": "M", "highest_frequency_cm-1": 292, "optical_frequencies_at_gamma_cm-1": [-43, -43, 21, 21, 32, 38, 38, 51, 51, 72, 72, 72, 96, 96, 103, 145, 155, 155, 193, 193, 206, 206, 218, 218, 219, 219, 226, 249, 252, 272, 283, 288, 292], "frequencies_at_zone_boundary_cm-1": {"M": [-90, -61, -45, 43, 58, 65, 65, 65, 76, 77, 91, 91, 100, 102, 119, 123, 126, 130, 136, 140, 153, 159, 164, 181, 191, 195, 210, 215, 215, 216, 231, 234, 248, 250, 255, 258], "L": [-90, -60, -45, 41, 58, 64, 65, 66, 76, 77, 91, 92, 98, 100, 122, 123, 127, 129, 136, 140, 154, 157, 164, 181, 192, 194, 210, 214, 216, 217, 230, 234, 248, 252, 254, 258], "A": [-41, -41, 14, 14, 17, 17, 20, 23, 38, 38, 51, 51, 73, 73, 74, 93, 93, 102, 145, 157, 157, 192, 192, 207, 207, 217, 217, 219, 219, 249, 251, 252, 279, 281, 289, 292]}, "dispersion_cm-1": {"(ζ, 0, 0)": {"ζ = 0": [-43, 0, 0, 0, 14, 21, 32, 38, 38, 51, 51, 60, 72, 72, 87, 96, 103, 145, 155, 155, 193, 193, 203, 206, 217, 218, 219, 219, 226, 249, 252, 260, 272, 283, 288, 292], "ζ = 1/4*": [-6, 30, 34, 38, 40, 43, 49, 53, 57, 70, 88, 91, 98, 106, 115, 123, 124, 127, 139, 142, 148, 155, 165, 171, 177, 209, 210, 232, 238, 242, 246, 249, 261, 262, 271, 274], "ζ = 1/2": [-90, -61, -45, 43, 58, 65, 65, 65, 76, 77, 91, 91, 100, 102, 119, 123, 126, 130, 136, 140, 153, 159, 164, 181, 191, 195, 210, 215, 215, 216, 231, 234, 248, 250, 255, 258]}, "(ζ, ζ, 0)": {"ζ = 0": [-43, 0, 0, 0, 14, 21, 32, 38, 38, 51, 51, 60, 72, 72, 87, 96, 103, 145, 155, 155, 193, 193, 203, 206, 217, 218, 219, 219, 226, 249, 252, 260, 272, 283, 288, 292], "ζ = 1/3": [-58, -58, -57, -28, 46, 46, 60, 60, 105, 105, 111, 111, 116, 117, 123, 126, 126, 132, 132, 134, 144, 148, 148, 176, 207, 207, 210, 220, 223, 223, 228, 228, 231, 231, 232, 232], "ζ = 1/2": [-90, -61, -45, 43, 58, 65, 65, 65, 76, 77, 91, 91, 100, 102, 119, 123, 126, 130, 136, 140, 153, 159, 164, 181, 191, 195, 210, 215, 215, 216, 231, 234, 248, 250, 255, 258]}, "(0, 0, ζ)": {"ζ = 0": [-43, -43, 0, 0, 0, 21, 21, 32, 38, 38, 51, 51, 72, 72, 72, 96, 96, 103, 145, 155, 155, 193, 193, 206, 206, 218, 218, 219, 219, 249, 251, 252, 279, 283, 288, 292], "ζ = 1/4*": [-42, -42, 8, 8, 11, 20, 20, 29, 38, 38, 51, 51, 73, 73, 73, 95, 95, 103, 145, 156, 156, 192, 192, 207, 207, 217, 217, 219, 219, 249, 251, 252, 279, 282, 288, 292], "ζ = 1/2": [-41, -41, 14, 14, 17, 17, 20, 23, 38, 38, 51, 51, 73, 73, 74, 93, 93, 102, 145, 157, 157, 192, 192, 207, 207, 217, 217, 219, 219, 249, 251, 252, 279, 281, 289, 292]}}, "density_of_states": {"bin_width_cm-1": 20, "percent_of_modes": [1, 5, 8, 8, 7, 9, 10, 6, 6, 4, 7, 8, 10, 4, 1], "percent_imaginary": 5.7}, "mean_frequency_cm-1": null, "zero_point_energy_meV_per_atom": null, "vibrational_entropy_J_per_K_mol_atoms": null, "isochoric_heat_capacity_J_per_K_mol_atoms": null}, "ground_state": {"method": "r²SCAN+rVV10", "program": "our DFT code", "energy_above_hull_meV_per_atom": 87, "magnetic_order": "none"}, "notes_on_the_results": {"notes": ["There are imaginary modes at 8 of the 8 wavevectors that were calculated. The lowest calculated mode is 90i cm⁻¹ at M. It has 42% of its kinetic energy on S, 39% on Ge and 19% on Sb. So the crystal would distort at 0 K, unless zero-point motion prevents it. Heat can make such a structure stable, which harmonic phonons can't show.", "The optical frequencies at Γ are without the shift of the longitudinal modes, which takes none above the highest.", "The sums over the modes don't count as values, since they need every mode to be real. With every imaginary mode, which is 5.7% of all, taken as a real one of the same size, the sums over the zone give a mean frequency of 141 cm⁻¹, a zero-point energy of 26.2 meV per atom, and at 298 K an entropy of 40.3 and a heat capacity of 23.8 J/(K·mol of atoms).", "The remaining notes are on the crystal's structure and ground state.", "Another structure of this formula, one built by analogy with a form of SnSb₄S₇, in space group P2_1/m, whose strongest bonds, judged by their lengths, form chains, lies 62 meV per atom below the crystal."]}, "run_times": {"this_property": ["Our DFT code, r²SCAN+rVV10 single point (12 atoms, 216 k-points): 16 s on 4 vCPUs (AMD EPYC).", "Our DFT code, r²SCAN+rVV10 single point, 20 runs: from 18 s (12 atoms, 216 k-points) to 52 s (24 atoms, 108 k-points) on 16 vCPUs, summing to 9.2 min.", "Our DFT code, r²SCAN+rVV10 single point, 56 runs: from 21 s (24 atoms, 108 k-points) to 4.1 min (72 atoms, 36 k-points) on 16 vCPUs, summing to 95 min.", "Our DFT code, r²SCAN DFPT permittivity and Born charges with their ground state (12 atoms, 200 k-points, 338-point k-mesh for the density and further k-points of its own for the field's response): 72 s on 16 vCPUs (AMD EPYC).", "phonopy, phonon spectrum and thermal properties from given force constants (12 atoms): 6 s on 4 vCPUs (AMD EPYC).", "phonopy, phonon density of states from given force constants (12 atoms): 3 s on 4 vCPUs (AMD EPYC).", "phonopy, phonon dispersion from given force constants (12 atoms): 3 s on 4 vCPUs (AMD EPYC).", "Together these used 28 vCPU-hours."]}}